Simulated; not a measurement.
{"formula": "KCdSb", "space_group": "P4/nmm", "property": "point defect", "of": {"defect": "Li on Cd's site"}, "method": {"name": "r²SCAN+rVV10 supercell at one k-point, searched from several starting structures in PBEsol, corrected for its size, and set against HSE06's band edges", "program": "VASP 6.6.1, with our DFT code for the band edges and the permittivity, and pydefect 0.10.1 for the correction", "known_error": "Twenty-four acceptors' levels were 0.26 eV from measured ones on average, and mostly too deep; formation energies were 0.5 eV off for Schottky and Frenkel pairs, nearly all in halides, and a like calculation of neutral oxygen vacancies was 0.8 eV off; those tests had no host whose gap r²SCAN closes."}, "notes": ["Charges from +1 to −1 were calculated, in a supercell of 48 atoms whose images lie 12.6 Å apart. There, at one mean-value k-point, away from Γ, VASP relaxed eight defect structures with PBEsol, and then, with r²SCAN+rVV10, the best at each charge that the defect held. A relaxation stops, often at its first step in the second functional, once it is predicted to gain under 4 meV more in the first or 8 meV in the second, and that gain is counted. One that runs out of steps may have up to 50 meV left. The size correction (after Kumagai and Oba) uses a static permittivity of 9.7 to 19.0 by axis, from our DFT code's perturbation theory with r²SCAN. That functional gives this crystal a direct gap of only 0.08 eV, so the permittivity is a rough one, from a coarse k-mesh that avoids the points of high symmetry.", "Only the nearest neighbours are listed, so longer bonds may be left out.", "The remaining notes are on the crystal's structure and ground state.", "A real form can lie above another if it is made at high pressure or temperature. DFT can also misrank two forms, as r²SCAN puts rutile above anatase, and hcp Co above bcc."], "caution": "Some of these results are doubtful; see the notes after them.", "structure": {"origin_choice": 2, "cell": {"a": 4.786, "c": 8.218}, "sites": [["K", "2c", 0.25, 0.25, 0.3431], ["Cd", "2a", 0.75, 0.25, 0], ["Sb", "2c", 0.25, 0.25, 0.7877]], "relaxed_in": "r²SCAN+rVV10", "starting_structure": "a calculated one from the Materials Project"}, "values": {"host_band_gap_eV": 0.37, "stable_charges": [0, -1], "transition_levels": [{"charges": "0/-1", "above_valence_band_eV": 0.03, "below_conduction_band_eV": 0.34, "kind": "shallow acceptor"}], "formation_energy_with_fermi_level_at_valence_band_top_eV": {"0": -0.03, "-1": 0.01}, "formation_energy_with_fermi_level_in_mid_gap_eV": -0.18, "growth_for_these_energies": {"favours_the_defect": "most", "chemical_potentials_from_elements_at_0_K_eV": {"Li": -0.81, "Cd": -0.41}, "in_equilibrium_with": ["solid KSb from the Materials Project", "solid KLi₂Sb (structure by analogy)"]}}, "ground_state": {"method": "r²SCAN+rVV10", "program": "our DFT code", "energy_above_hull_meV_per_atom": 6, "magnetic_order": "none"}, "notes_on_the_results": {"notes": ["Aligned by the mean electrostatic potential, HSE06's valence-band top lies 0.12 eV below r²SCAN+rVV10's, and its conduction-band bottom 0.22 eV above r²SCAN+rVV10's, whose gap is 0.04 eV with the supercell's settings. Since its bands meet or nearly do, r²SCAN+rVV10's edges needn't be the same states as HSE06's, so whatever rests on them is rough. Spin–orbit coupling is left out, and may narrow that gap by up to a few tenths of an eV. Unless it is said below, a deep level stays put while those edges move, so its depth changes by that edge's shift.", "The level (0/−1) is shallow: no deeper state of its hole was found by a search that began in PBEsol, and a hydrogen-like model with a calculated band mass of 0.51 free-electron masses binds it by roughly 0.03 eV.", "At a charge of −1, it has 4 Sb at 2.95 to 2.99 Å and 4 Cd at 3.28 to 3.31 Å, where Cd had 4 Sb at 2.96 Å and 4 Cd at 3.38 Å.", "With the Fermi level at the valence-band top, the formation energy is 1.36 eV at a charge of +1. By these runs that charge is never stable, and in a larger cell the defect may not keep it.", "With the Fermi level less than 0.37 eV below the conduction-band bottom its energy is below zero, so it would form until it had pushed the Fermi level back. When neutral it costs about nothing, so it mixes freely with the host.", "The remaining notes are on the crystal's structure and ground state.", "The crystal lies 6 meV per atom above another structure of this formula, one built by analogy with a form of NaCdSb, in space group Pnma.", "In r²SCAN+rVV10, a gap as narrow as this crystal's is often half the real one, or less."]}, "run_times": {"this_property": ["Our DFT code, r²SCAN single point, 2 runs (6 atoms): 9 s (75 k-points) and 17 s (486 k-points) on 4 vCPUs.", "Our DFT code, r²SCAN single point with band energies, 4 runs (6 atoms, 256 k-points): from 11 s (bands at 4 k-points) to 20 s (bands at 126 k-points) on 4 vCPUs (AMD EPYC), summing to 58 s.", "Our DFT code, HSE06 single point with band energies, 6 runs (6 atoms, 72 k-points): from 50 s (bands at 3 k-points) to 77 s (bands at 6 k-points) on 16 vCPUs (AMD EPYC), summing to 6.1 min.", "Our DFT code, r²SCAN single point with band energies (6 atoms, 108 k-points, bands at 4 k-points): 6 s on 4 vCPUs (AMD EPYC).", "Our DFT code, r²SCAN DFPT permittivity and Born charges with their ground state (6 atoms, 75 k-points): 4.0 min on 4 vCPUs (AMD EPYC).", "Our DFT code, r²SCAN DFPT Γ-point phonons with their ground state (6 atoms, 75 k-points): 8.1 min on 4 vCPUs (AMD EPYC).", "pydefect, finite-size charge corrections, 7 runs: 2 s each on 4 vCPUs, summing to 14 s.", "Its runs, timed or not, include those on the perfect crystal, and any on an element, but not those behind its hull of competing phases."]}}